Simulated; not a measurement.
{"formula": "CaBi2O4", "space_group": "C2/m", "property": "point defect", "of": {"defect": "interstitial H"}, "method": {"name": "r²SCAN supercell at one k-point, searched from several starting structures in PBEsol, corrected for its size, and set against HSE06's band edges", "program": "VASP 6.6.1, with our DFT code for the band edges and the permittivity, and pydefect 0.10.1 for the correction"}, "notes": ["Charges from +1 to −1 were calculated, in a supercell of 56 atoms whose images lie 9.7 Å apart. There, at one mean-value k-point, away from Γ, VASP relaxed twelve defect structures with PBEsol, and then, with r²SCAN, the best at each charge that the defect held. A relaxation stops, often at its first step in the second functional, once it is predicted to gain under 4 meV more in the first or 8 meV in the second, and that gain is counted. One that runs out of steps may have up to 50 meV left. The size correction (after Kumagai and Oba) uses a static permittivity of 7 to 43 by axis.", "Only its likeliest places were calculated, so a lower one may have been missed. Only the nearest neighbours are listed, so longer bonds may be left out. In such a compound of Bi, HSE06's gap may be too wide as well as too narrow, and the levels' depths err with it. The edges' error also passes into the formation energies of charged states, and of those with a shallow or localised carrier."], "structure": {"cell": {"a": 11.241, "b": 3.519, "c": 6.653, "beta": 112.82}, "sites": [["Ca", "2a", 0, 0, 0], ["Bi", "4i", 0.2131, 0, 0.7294], ["O", "4i", 0.1831, 0, 0.3236], ["O", "4i", 0.368, 0, 0.0434]], "relaxed_in": "r²SCAN", "starting_structure": "a calculated one from the Alexandria database"}, "values": {"host_band_gap_eV": 2.91, "stable_charges": [1, 0], "further_charges_may_be_stable": true, "transition_levels": [{"charges": "+1/0", "above_valence_band_eV": 2.7, "below_conduction_band_eV": 0.21, "kind": "electron localised at the defect"}], "formation_energy_with_fermi_level_at_valence_band_top_eV": {"+1": -1.55, "0": 1.15, "-1": 4.19}, "formation_energy_with_fermi_level_in_mid_gap_eV": -0.1, "growth_for_these_energies": {"favours_the_defect": "most", "chemical_potentials_from_elements_at_0_K_eV": {"H": -0.71}, "in_equilibrium_with": ["H₂ gas at 1000 K and 1 bar"]}, "unpaired_electrons": {"+1": 0, "0": 1}, "capture_of_a_carrier": {"charge_before": 0, "captures": "hole", "zero_phonon_line_eV": 2.7, "relaxation_energy_eV": 1.06, "mean_phonon_energy_meV": 45, "huang_rhys_factor": 23.7, "classical_barrier_to_nonradiative_capture_eV": 0.64, "emission_peak_if_radiative_eV": 1.64, "emission_width_at_300_K_eV": 0.61}}, "ground_state": {"method": "r²SCAN", "program": "our DFT code", "energy_above_hull_meV_per_atom": 27, "magnetic_order": "none"}, "notes_on_the_results": {"notes": ["Aligned by the mean electrostatic potential, HSE06's valence-band top lies 0.47 eV below r²SCAN's, and its conduction-band bottom 0.25 eV above r²SCAN's, whose gap is 2.19 eV with the supercell's settings. These values leave out spin–orbit coupling, which narrows the ground state's gap by 0.07 eV. Unless it is said below, a deep level stays put while those edges move, so its depth changes by that edge's shift.", "At the level (+1/0) the electron is localised on a single Bi (one with 3 O neighbours). Its energy is taken from the orbital that it fills, in the distorted cell with that orbital empty, since r²SCAN would spread it out, and moves with the conduction-band bottom from r²SCAN to HSE06. It isn't known whether the defect can turn negative, since no starting structure put a second electron into the first one's distortion.", "At a charge of +1, it has 1 O at 0.97 Å, and one O atom has moved 0.8 Å towards it. At a charge of 0 the defect has the localised electron. 54% of its orbital is on one Bi, with 17% in all on two O nearby. The Bi's 3 bonds to O, of 2.10 to 2.19 Å, lengthen by between 0.11 and 0.17 Å. The Bi moves 0.28 Å relative to those neighbours.", "At a charge of −1 it or the atoms near it can rearrange, but the best such structure that was found misses being stable by 0.13 eV where it comes nearest: it has 2 Bi at 2.26 to 2.33 Å.", "At a charge of 0 the defect can capture a hole from the valence-band top, which frees 2.70 eV. The atoms then move, by 5.1 amu^½ Å in mass-weighted distance, and give 1.06 eV to phonons, so the emission peaks at 1.64 eV. Of that relaxation, 0.36 eV is the correction for the cell's size, mostly for the ions' polarisation beyond it. The motion and its forces are only those within the cell. By the forces that set off that motion, the phonons' mean energy is 45 meV, and so the Huang–Rhys factor is 24. That makes the band 0.51 eV wide at half its height in the cold, and 0.61 eV at 300 K. The two states' parabolas cross 0.64 eV up, which is the classical barrier to capture without light. Any error in HSE06's gap passes into these energies. Stiff modes rule the phonons' mean energy, so the Huang–Rhys factor is a lower bound. The hole is taken from its band's edge, though by this method it first traps itself in this crystal, by 0.43 eV, which would lower the zero-phonon line by as much. In our tests in GaN, this method's emission peaks were 0.15 to 0.9 eV too low.", "H₂ is taken as no richer than at 1000 K and 1 bar, and all else is at 0 K. Steam and hydrogen's other gaseous compounds are counted only as solids at 0 K, so in a crystal that hydrogen reduces easily the true formation energy is higher. With the Fermi level less than 1.55 eV above the valence-band top its energy is below zero, so it would form until it had pushed the Fermi level back.", "The remaining notes are on the crystal's structure and ground state.", "The crystal lies 27 meV per atom above another structure of this formula, one from the Materials Project in space group C2/c.", "Without spin–orbit coupling, a wide gap in r²SCAN of an oxide of Bi is typically within about 10% of the measured edge of absorption."], "on_the_method": {"known_error": "This sort of defect wasn't checked systematically, but donors' levels deeper than 0.1 eV were 0.4 eV from measured ones on average, and anion vacancies' 0.6 eV; formation energies were 0.5 eV off for Schottky and Frenkel pairs, nearly all in halides, and a like calculation of neutral oxygen vacancies was 0.8 eV off."}}, "run_times": {"this_property": ["Our DFT code, r²SCAN single point (7 atoms, 80 k-points): 6 s on 4 vCPUs (AMD EPYC).", "Our DFT code, HSE06 single point with band energies (7 atoms, 80 k-points, bands at 2 k-points): 36 s on 16 vCPUs (AMD EPYC).", "Our DFT code, r²SCAN single point with band energies (7 atoms, 225 k-points, bands at 4 k-points): 9 s on 4 vCPUs (AMD EPYC).", "Our DFT code, r²SCAN DFPT Γ-point phonons, permittivity and Born charges with their ground state (7 atoms, 120 k-points, further k-points of its own for the field's response): 20 s on 16 vCPUs (AMD EPYC).", "pydefect, finite-size charge corrections, 17 runs: 2 to 3 s each on 4 vCPUs, summing to 39 s.", "Its runs, timed or not, include those on the perfect crystal, and any on an element, but not those behind its hull of competing phases."]}}